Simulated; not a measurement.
{"material": "amorphous In₃₇Hf₂₅Ga₂₀Zn₁₈ oxide", "nominal_atomic_percent": {"Ga": 7.89, "Hf": 9.86, "In": 14.6, "O": 60.55, "Zn": 7.1}, "how_its_cells_were_made": "The learned potential PET-MAD-S 1.6 cooled 6 melts of about 99 atoms (starting temperature 3900 to 4500 K) at 85 to 98 K/ps, with its pressure corrected to DFT's, to 45% of their starting temperature, and then to 300 K in a few ps. VASP, in r²SCAN+rVV10 without spin, then relaxed each glass's atoms and volume at 0 K. Springs kept the hot anions from pairing. So fast a quench leaves more disorder than a real glass has, and the composition may really crystallise or unmix.", "cell": "Number 6 of 6. One cell's values scatter about the glass's.", "atoms_in_the_cell": {"Ga": 8, "Hf": 10, "In": 16, "O": 63, "Zn": 7}, "structure": {"method": "A learned potential's quench, last relaxed in r²SCAN+rVV10 by our DFT code.", "cubic_cell_side_angstrom": 10.965, "positions_angstrom": {"Ga": [[8.06, 7.87, 10.26], [8.14, 9.73, 2.65], [3.29, 2.54, 9.04], [5.12, 1.07, 3.31], [2.15, 6.31, 1.67], [5.5, 1.78, 10.58], [10.77, 7.55, 8.76], [8.16, 0.09, 10.75]], "Hf": [[2.61, 8.7, 10.38], [5.99, 9.32, 4.85], [9.58, 5.48, 0.65], [6.62, 4.7, 9.54], [4.8, 6.65, 0.1], [8.05, 1.48, 4.9], [4.08, 6.41, 4.34], [4.65, 3.99, 1.91], [7.86, 2.9, 1.89], [0.85, 6.31, 5.58]], "In": [[0.25, 9.85, 6.09], [9.38, 2.61, 9.62], [3.18, 0.52, 6.2], [2.32, 3.25, 3.88], [1.18, 3.02, 0.67], [8.65, 4.31, 6.82], [2.36, 8.99, 3.47], [0.15, 2.01, 6.36], [10.82, 0.69, 2.82], [10.62, 8.4, 1.06], [8.33, 9.99, 7.82], [6.33, 7.27, 7.33], [2.81, 0.55, 1.28], [0.67, 0.26, 9.59], [3.04, 6.13, 8.33], [6.24, 1.86, 7.69]], "O": [[0.65, 0.92, 0.75], [8.75, 1.75, 0.43], [0.54, 8.73, 10.02], [2.3, 9.67, 5.57], [2.81, 8.22, 8.46], [7.62, 8.56, 5.99], [4.93, 0.2, 4.98], [0.64, 2.71, 2.75], [10.18, 0.44, 5.17], [0.8, 6.27, 7.81], [10.03, 8.74, 7.5], [8.85, 7.17, 1.53], [2.06, 6.77, 3.65], [5.32, 3.11, 9.16], [5.79, 6.24, 5.37], [2.93, 6.55, 6.11], [8.98, 9.35, 10.81], [7.47, 10.59, 4.16], [2.79, 6.54, 10.63], [3.73, 2.19, 2.69], [9.96, 9.72, 2.55], [6.57, 2.19, 3.6], [7.99, 4.25, 0.03], [4.55, 8.65, 0.12], [6.52, 4.74, 2.7], [9.76, 5.83, 5.82], [4.15, 4.38, 4.04], [3.69, 2.05, 10.89], [5.99, 2.49, 1.2], [2.59, 10.64, 10.31], [7.75, 3.21, 8.53], [10.74, 4.11, 10.5], [4.13, 1.36, 7.8], [7.22, 8.59, 8.79], [9.52, 6.72, 9.84], [9.49, 0.46, 9.16], [5.11, 4.67, 0.11], [4.52, 10.7, 2.2], [2.53, 4.38, 1.64], [2.7, 4.15, 8.29], [0.36, 6.29, 1.24], [0.06, 8.08, 4.99], [5.08, 6.25, 8.91], [6.78, 8.39, 2.95], [4.33, 8.41, 4.03], [9.25, 4.37, 2.32], [6.63, 0.65, 9.69], [6.82, 6.68, 10.91], [1.02, 0.31, 7.46], [5.17, 8.9, 6.65], [7.2, 10.6, 1.33], [4.25, 6.28, 2.09], [7.61, 0.6, 6.74], [7.49, 5.67, 7.94], [6.92, 3.12, 5.98], [9.47, 2.98, 5.31], [1.44, 2.29, 9.53], [1.9, 8.42, 1.45], [1.8, 10.91, 3.08], [8.97, 1.64, 3.04], [2.04, 2.07, 5.53], [10.36, 3.32, 7.81], [0.93, 4.52, 4.81]], "Zn": [[0.82, 4.22, 8.73], [5.67, 9.43, 1.41], [3.33, 8.51, 6.68], [9.18, 7.62, 5.71], [6.12, 4.3, 4.7], [10.33, 3.9, 3.8], [7.19, 6.54, 2.34]]}}, "density": {"method": "The volume that VASP's r²SCAN+rVV10 gave after the learned potential's quench.", "known_error": "It was 4% from the measured density (root mean square) in 45 oxide glasses and dense films.", "g_per_cm3": 7.11}, "thermal_conductivity": {"method": "Calculated by the harmonic theory of Allen and Feldman, in r²SCAN+rVV10 without spin, by our plane-wave PAW DFT code. That relaxed the cell's atoms again at its volume, to 0.003 eV/Å, and found its force constants by perturbation theory, at 500 eV and Γ. They were interpolated to 4×4×4 wavevectors, with the long-ranged forces of the Born charges. A mode's diffusivity sums its couplings to the others by the heat flux, and we gave that sum's delta function a Gaussian's standard deviation of 0.97 meV, which is four spacings of the lower half of the modes. The modes have Bose–Einstein statistics, and the structure is frozen at every temperature. Anharmonicity, the long free paths of sound waves, any electrons' heat and a film's interfaces are left out.", "known_error": "It usually reads low, and it failed its check on films. For about 55 bulk oxide glasses at room temperature, it gave a median 0.8 of the measured value, and 0.65 to 1.1 for eight in ten. About a quarter of those were measured as diffusivities, which we multiplied by our own heat capacities. For 19 oxide and nitride films the median was 0.8 too, but that range was 0.5 to 1.6, and it predicted the changes between one laboratory's films no better than assuming none. In–Zn and In–Ga–Zn oxides read 0.45 to 0.75, and no oxide of Hf or Zr could be checked. Other temperatures are nearly unchecked, and the cold values can be much lower still, as Si₃N₄'s was at 100 K.", "at_300_k_w_per_m_k": 0.742, "along_x_y_and_z_at_300_k_w_per_m_k": [0.775, 0.727, 0.724], "by_temperature_w_per_m_k": {"100 K": 0.402, "150 K": 0.534, "200 K": 0.628, "250 K": 0.695, "300 K": 0.742, "400 K": 0.799, "500 K": 0.83, "600 K": 0.848}}, "dielectric_response": {"method": "Perturbation theory in r²SCAN+rVV10 by our DFT code, on a shifted 2×2×2 mesh, with the ions' part from the harmonic modes at Γ. One soft mode can dominate that part in a cell.", "known_error": "These weren't themselves checked against measurements. In 356 oxide cells both constants were a median 2% above those of a method in VASP, whose static constant erred by about 25% against measured oxides. That one was 1.6 to 1.8 times too high for five of nine films with much La or Zr, and only 0.4 to 0.6 of the four highest measured constants, those of Nb₂O₅, SrTa₂O₆, LaLuO₃ and a bismuth borate.", "electronic_dielectric_constant": 4.17, "static_dielectric_constant": 15.9, "mean_born_charges_e": {"Ga": 3.01, "Hf": 4.84, "In": 3.3, "O": -2.22, "Zn": 2.11}}, "run_times": ["r²SCAN+rVV10 relaxation, perturbation theory with a field and Allen–Feldman sums in our DFT code (104 atoms): 869 s on 16 vCPUs (AMD EPYC)."]}